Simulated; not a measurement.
{"formula": "KPaV2O8", "space_group": "P-3m1", "property": "Bader charges", "method": {"name": "r²SCAN, with Bader's analysis of the density", "program": "our DFT code", "known_error": "In our tests on over 100 crystals, our DFT code's and VASP's mean charges of an element differed by 0.01 e in the median, and by about 0.3 e at most, in perchlorates, where our DFT code's match a calculation with all the electrons."}, "notes": ["Sites are numbered by element in the order of the structure's list, and are given only where an element's atoms differ by 0.05 e or more.", "A Bader charge is not an oxidation state: in a salt it's usually smaller, and in an alloy it also counts how the atoms share the space.", "Our own script averages the atoms' charges, and gives any maximum of the density on a bond between two like atoms of a non-metal or metalloid to those atoms.", "The values leave out spin–orbit coupling.", "The remaining notes are on the crystal's structure and ground state.", "Few compounds of Pa have been made, so a missing competing phase is likelier than usual.", "Where empty 5f levels set the gap, that in r²SCAN can be far narrower than a hybrid functional's, and we haven't tested it against measurement."], "structure": {"cell": {"a": 5.806, "c": 7.43}, "sites": [["K", "1a", 0, 0, 0], ["Pa", "1b", 0, 0, 0.5], ["V", "2d", "1/3", "2/3", 0.2427], ["O", "2d", "1/3", "2/3", 0.0264], ["O", "6i", 0.1692, 0.8308, 0.321]], "relaxed_in": "r²SCAN", "starting_structure": "a calculated one from the Alexandria database"}, "values": {"mean_charges_e": {"K": 0.9, "Pa": 3.08, "V": 2.27, "O": -1.07}, "charges_of_unlike_sites_e": {"O1": -0.87, "O2": -1.13}, "mean_basin_volumes_Å3": {"K": 20.9, "Pa": 16.0, "V": 7.9, "O": 19.2}}, "ground_state": {"method": "r²SCAN", "program": "our DFT code", "energy_above_hull_meV_per_atom": 0, "magnetic_order": "none"}, "notes_on_the_results": {"notes": ["The basins leave out 5% of the cell, where the density is under 0.001 electrons per bohr³."]}, "run_times": {"this_property": ["Our DFT code, r²SCAN single point with Bader charges (12 atoms, 240 k-points): 19 s on 4 vCPUs (Intel Xeon)."]}}